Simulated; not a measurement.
{"formula": "Mg2CrN3", "space_group": "Cmc2_1", "property": "electric field gradients and quadrupole couplings", "method": {"name": "r²SCAN", "program": "dft", "known_error": "In our tests on 74 crystals, none a known magnet or with a U, 83 quadrupole couplings lay typically 10% from the measured ones, but small ones can be far off, and in four salts with nearly degenerate d orbitals Fe's Mössbauer splittings were mostly 1.6 to 3 times too large."}, "notes": ["The gradients are for atoms at rest. Vzz is the tensor's principal value of largest size. A coupling is the size of eQVzz/h, for the isotope's tabulated quadrupole moment Q (Stone, IAEA, INDC(NDS)-0833, 2021). A site's number counts its element's sites in the structure's order.", "The gradients are those of the magnetic state, whose order, uneven filling of the orbitals or slight distortion can give a site a gradient or an asymmetry that the structure's symmetry forbids. Where it makes a site's atoms differ, the largest is given. An NQR line leaves out the hyperfine field of that order, which would split it.", "The remaining notes are on the crystal's structure and ground state.", "r²SCAN can choose the wrong magnetic order, or give one to a crystal that really has none."], "caution": "The crystal's structure or ground state is in some doubt; see the notes after the results.", "structure": {"cell": {"a": 9.978, "b": 5.821, "c": 4.83}, "sites": [["Mg", "8b", 0.1625, 0.17, 0], ["Cr", "4a", 0, 0.3279, 0.4841], ["N", "4a", 0, 0.3716, 0.1079], ["N", "8b", 0.1492, 0.1844, 0.555]], "relaxed_in": "r²SCAN", "starting_structure": "a calculated one from the Materials Project"}, "values": {"sites": {"Mg": {"Vzz_1e21_V_per_m2": 1.35, "asymmetry": 0.17, "isotope": "25Mg", "quadrupole_coupling_size_MHz": 6.51, "highest_NQR_line_MHz": 1.94}, "Cr": {"Vzz_1e21_V_per_m2": -6.32, "asymmetry": 0.13, "isotope": "53Cr", "quadrupole_coupling_size_MHz": 22.9, "highest_NQR_line_MHz": 11.5}, "N1": {"Vzz_1e21_V_per_m2": 1.85, "asymmetry": 0.24, "Vzz_axis": "at 26° to its shortest bond (to Cr)", "isotope": "14N", "quadrupole_coupling_size_MHz": 0.913, "highest_NQR_line_MHz": 0.739}, "N2": {"Vzz_1e21_V_per_m2": 1.6, "asymmetry": 0.65, "Vzz_axis": "at 85° to its shortest bond (to Cr)", "isotope": "14N", "quadrupole_coupling_size_MHz": 0.788, "highest_NQR_line_MHz": 0.72}}}, "ground_state": {"method": "r²SCAN", "program": "dft", "energy_above_hull_meV_per_atom": 26, "magnetic_order": "ferromagnetic"}, "notes_on_the_results": {"notes": ["By Löwdin's projections, N1's p orbital along the axis of Vzz holds 1.37 electrons, and the two across it 1.54 each on average; N2's p orbital along the axis of Vzz holds 1.50 electrons, and the two across it 1.54 each on average. These counts move charge from anions to cations, so they compare only between sites with like neighbours, and to about 0.03 electron. In our tests an imbalance of under 0.2 electron followed the gradient poorly.", "The remaining notes are on the crystal's structure and ground state.", "Calculated moments can open a gap as narrow as this crystal's in one that is really a metal, as r²SCAN's do in TaSe₂, though a real gap may also be wider."]}, "run_times": {"this_property": ["r²SCAN single point with electric field gradients (12 atoms, 256 k-points, spin-polarised): 48 s on 4 vCPUs (AMD EPYC).", "r²SCAN single point (12 atoms, 256 k-points, spin-polarised): 60 s on 4 vCPUs (AMD EPYC).", "Together these used 7.2 vCPU-minutes."]}}